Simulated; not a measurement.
{"formula": "K3PuSb2Se6", "space_group": "C2/m", "property": "band gap", "method": {"name": "HSE06, without phonons or spin–orbit coupling", "program": "dft", "known_error": "We have no test on such magnets, and in our tests on four magnetic dioxides of actinides HSE06 missed the measured gap by 0.3 eV on average."}, "notes": ["Whether the gap is direct is judged in the zone of the magnetic cell, which is twice as large as the crystal's primitive cell and folds its bands.", "Spin–orbit coupling, which is left out, splits a partly filled f shell, and may change this gap markedly.", "The remaining notes are on the crystal's structure and ground state.", "A partly filled 5f shell has several states in r²SCAN, and a calculation can end in one that is up to 0.1 eV per atom above the lowest, with another gap and another ranking of the magnetic orders.", "r²SCAN puts the filled 5f levels of plutonium too high and the empty ones too low, so the real gap may be much wider than r²SCAN's.", "r²SCAN+rVV10 can choose the wrong magnetic order, or give one to a crystal that really has none."], "caution": "The crystal's structure or ground state is in some doubt; see the notes after the results.", "values": {"band_gap_eV": 2.04, "gap_type": "direct", "least_direct_gap_eV": 2.04, "band_gap_with_spin_orbit_eV": null}, "structure": {"cell": {"a": 7.335, "b": 12.691, "c": 7.941, "beta": 108.02}, "sites": [["K", "2a", 0, 0, 0], ["K", "4g", 0, 0.3326, 0], ["Pu", "2d", 0, 0.5, 0.5], ["Sb", "4h", 0, 0.1668, 0.5], ["Se", "4i", 0.2325, 0, 0.7113], ["Se", "8j", 0.2384, 0.3316, 0.709]], "relaxed_in": "r²SCAN+rVV10", "starting_structure": "a calculated one from the Alexandria database"}, "ground_state": {"method": "r²SCAN+rVV10", "program": "dft", "energy_above_hull_meV_per_atom": 15, "band_gap_eV": 1.05, "band_gap_with_spin_orbit_eV": 0.9, "magnetic_order": "antiferromagnetic", "kind_of_order_is_decided_in_this_method": false}, "notes_on_the_results": {"notes": ["HSE06 with spin–orbit coupling isn't set up here for magnets. The change that the coupling makes in r²SCAN+rVV10 would leave a gap of 1.89 eV, but what it does to this partly filled shell there needn't hold in HSE06.", "The remaining notes are on the crystal's structure and ground state.", "The ground state's moments on plutonium are the spins alone, without the orbital moments that spin–orbit coupling brings. The real moments on plutonium, and their order, may be quite different, or they may vanish.", "The magnetic order is undecided, since the lowest states are too close to rank with confidence.", "The ground state's band edges weren't searched for again with spin–orbit coupling, so its gap with that may be too wide."]}, "run_times": {"this_property": ["HSE06 single point with band energies, 2 runs (24 atoms, 12 k-points, bands at 6 k-points, spin-polarised): 28 to 29 min each on 32 vCPUs (Intel Xeon).", "PBEsol+U single point, 2 runs (24 atoms, 4 k-points, spin-polarised): 52 s to 6.0 min each on 4 vCPUs (Intel Xeon).", "PBEsol+U search for the lowest filling of the orbitals (24 atoms, 4 k-points, spin-polarised, light settings): 6.9 min on 4 vCPUs (Intel Xeon).", "Together these used 31 vCPU-hours."]}}